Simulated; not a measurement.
{"formula": "Rb3TlCr2O8", "space_group": "P-3m1", "property": "spin–orbit splittings at the band edges", "method": {"name": "r²SCAN with spin–orbit coupling", "program": "dft", "known_error": "In our tests on 11 semiconductors with no atom heavier than tellurium, r²SCAN's split-off energies were typically 5% under the measured ones (in Carrier and Wei, arXiv:cond-mat/0403409), while its gaps are usually too narrow, and its spin splittings have had only one test against measurement (Sakano et al., arXiv:1205.3005)."}, "notes": ["The bands, and so the gap, were made self-consistent with spin–orbit coupling, with no atom moved.", "The crystal has an inversion, which with time reversal keeps every level twofold, so no band's spins are split.", "The remaining notes are on the crystal's structure and ground state.", "In a chromate or an alkali metal's vanadate, the gap in r²SCAN can be too wide, as four were by 15 to 23% in our tests."], "values": {"r²SCAN_gap_without_the_coupling_eV": 2.82, "r²SCAN_gap_with_the_coupling_eV": 2.79, "valence_top_at": "H", "conduction_bottom_at": "L", "valence_spin_splitting_meV": 0, "valence_spin_splitting_coefficient_α_eV_Å": 0, "conduction_spin_splitting_meV": 0, "conduction_spin_splitting_coefficient_α_eV_Å": 0}, "structure": {"cell": {"a": 6.145, "c": 8.122}, "sites": [["Rb", "1a", 0, 0, 0], ["Rb", "2d", "1/3", "2/3", 0.3269], ["Tl", "1b", 0, 0, 0.5], ["Cr", "2d", "1/3", "2/3", 0.7911], ["O", "2d", "1/3", "2/3", 0.9905], ["O", "6i", 0.1877, 0.8123, 0.7209]], "relaxed_in": "r²SCAN", "starting_structure": "a calculated one from the Alexandria database"}, "ground_state": {"method": "r²SCAN", "program": "dft", "energy_above_hull_meV_per_atom": 26, "magnetic_order": "none"}, "notes_on_the_results": {"notes": ["Without the coupling, neither edge is a threefold level that lies clear of the other bands, so no split-off energy is given."]}, "run_times": {"this_property": ["r²SCAN+SOC single point with band energies (14 atoms, 36 k-points, with a search for the band edges over many further k-points): 13 s on 16 vCPUs (Intel Xeon)."]}}